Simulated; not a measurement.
{"formula": "V12AlGe3", "space_group": "Pmmm", "property": "magnetic ground state among collinear orders", "method": {"name": "r²SCAN", "program": "dft", "known_error": "On metals of V to Ni other than oxides and halides in our tests, it told rightly whether a magnet has a net moment or is an antiferromagnet in 82 of 96, made strong magnets' net moments 14% too large on average, and gave moments to 13 of 22 that have no magnetic order. Its competing phases and elements may have used any of our builds. Put on one zero, their energies agreed within 0.13 meV per atom in nine of ten, but about one magnetic run in fifty ended in another state."}, "notes": ["The moments are spins alone, and a site's is that within a sphere whose radius is about 0.4 of its atom's shortest bond.", "A label such as V1 counts that element's sites, in the structure's order.", "Plain r²SCAN's moments in the antiferromagnetic metals that we tested were about right where the measured ones are large, but 1 to 2 μB too high where those are about 2 μB or less. Plain r²SCAN also gives moments, small or large, to many metals that have no magnetic order."], "caution": "Some of these results are doubtful; see the notes after them.", "values": {"magnetic_order": "antiferromagnetic", "kind_of_order_is_decided_in_this_method": false, "net_moment_μB_per_formula_unit": 0.0, "site_moments_μB": {"V1": [0.76, -0.76], "V2": [0.6, -0.6], "V3": [0.77, -0.77], "V4": [0.57, -0.57], "V5": [0.09, -0.09]}, "list_of_orders": [{"order": "the ground state's order (spins opposed in all of the V1–V1 pairs at 2.37 Å, all of the V3–V3 pairs at 2.38 Å and all of the V3–V4 pairs at 2.38 Å)", "energy_meV_per_magnetic_atom": -1.3}, {"order": "parallel spins (0.2 μB on only 5/6 of the V)", "energy_meV_per_magnetic_atom": 0}, {"order": "parallel spins (0.2 to 0.5 μB on only 5/6 of the V)", "energy_meV_per_magnetic_atom": 0.0}]}, "structure": {"cell": {"a": 4.766, "b": 4.766, "c": 9.497}, "sites": [["V", "2m", 0, 0.2525, 0], ["V", "2n", 0, 0.2521, 0.5], ["V", "2s", 0.5, 0, 0.1261], ["V", "2s", 0.5, 0, 0.3747], ["V", "4x", 0.2485, 0.5, 0.2517], ["Al", "1f", 0.5, 0.5, 0], ["Ge", "1h", 0.5, 0.5, 0.5], ["Ge", "2q", 0, 0, 0.251]], "relaxed_in": "r²SCAN", "starting_structure": "a calculated one from the Materials Project"}, "ground_state": {"method": "r²SCAN", "program": "dft", "energy_above_hull_meV_per_atom": 26}, "notes_on_the_results": {"notes": ["By their coarse meshes of k-points, the list's energies can be several meV off.", "The magnetic order is undecided, since the lowest states are too close to rank with confidence. One of them has a net moment of 3.0 μB per formula unit, and the values are for another. Spins are opposed in all of the V1–V1 pairs at 2.36 Å and in all of the V3–V4 pairs at 2.36 Å. DFT often gives a metal weak moments that the real one lacks, so this one's may not be real.", "This is the lowest state found from 46 collinear starts. The list's distances and energies, per magnetic atom, are from rougher runs with fewer k-points, on the structure relaxed from parallel spins. With the two compared states relaxed and with the full k-points, this state lies 3.6 meV per magnetic atom below parallel spins. The list leaves out further states, from +1.1 up. The atoms that count as magnetic here are 2/3 of the V."]}}